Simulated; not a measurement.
{"formula": "ScCmCl6", "space_group": "C2", "property": "band gap", "method": {"name": "HSE06, without phonons or spin–orbit coupling, but for the values that name the coupling", "program": "dft", "known_error": "We have no test on such magnets, and in our tests on four magnetic dioxides of actinides HSE06 missed the measured gap by 0.3 eV on average."}, "notes": ["The least direct gap is taken within one spin.", "That is with the moments along c, and is only an estimate, since a magnet's band edges may be other states in the two methods.", "Coordinates of k are in the reciprocal axes of the conventional cell.", "The remaining notes are on the crystal's structure and ground state.", "Nearly all the compounds of Cm from which the hull is built are copies of like elements' compounds, so a missing competing phase is likelier than usual.", "r²SCAN+rVV10 can choose the wrong magnetic order, or give one to a crystal that really has none."], "caution": "The crystal's structure or ground state is in some doubt; see the notes after the results.", "values": {"band_gap_eV": 4.98, "gap_type": "indirect", "valence_top_at": "Γ", "conduction_bottom_at": "zone-boundary point k = (0, 1, 0)", "least_direct_gap_eV": 5.16, "least_direct_gap_at": "zone-boundary point k = (0, 1, 0)", "band_gap_with_spin_orbit_eV": 4.67}, "structure": {"cell": {"a": 6.719, "b": 11.629, "c": 6.273, "beta": 111.01}, "sites": [["Sc", "2a", 0, 0, 0], ["Cm", "2a", 0, 0.332, 0], ["Cl", "4c", 0.2226, 0.1539, 0.2509], ["Cl", "4c", 0.2252, 0.9957, 0.7604], ["Cl", "4c", 0.2411, 0.85, 0.246]], "relaxed_in": "r²SCAN+rVV10", "starting_structure": "a guess, made by putting other elements into another crystal's structure, with its cell estimated from like compounds, by learned potentials and a fit to DFT's volumes"}, "ground_state": {"method": "r²SCAN+rVV10", "program": "dft", "energy_above_hull_meV_per_atom": 58, "band_gap_eV": 3.71, "band_gap_with_spin_orbit_eV": 3.39, "magnetic_order": "ferromagnetic", "kind_of_order_is_decided_in_this_method": false}, "notes_on_the_results": {"notes": ["Both edges belong to the majority spin.", "The gap with spin–orbit coupling is HSE06's, less the 0.31 eV that the coupling takes from the gap in r²SCAN+rVV10 on this structure.", "The remaining notes are on the crystal's structure and ground state.", "The magnetic order is undecided, since the lowest states are too close to rank with confidence."]}, "run_times": {"this_property": ["HSE06 single point with band energies (8 atoms, 3×3×3 k-mesh, bands at 7 k-points, spin-polarised): 88 s on 16 vCPUs (Intel Xeon)."]}}